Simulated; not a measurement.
{"formula": "HoWB4", "space_group": "Pbam", "property": "surface energy and band edges", "of": {"face": "(2 1 1)", "termination": "HoWB4, with HoWB4 at 0.80 Å beneath it as cut"}, "method": {"name": "r²SCAN on a slab", "program": "our DFT code", "known_error": "In our r²SCAN tests on ten faces, ionisation energies were 0.8 eV too low on average and up to 1.7 (MgO and ZnO), and seven faces' affinities 0.4 eV off on average and up to 1.2; the surface energy is untested."}, "notes": ["The band edges given are the crystal's own.", "Broken B–B bonds may be left dangling, and a face that rebonds can have a far lower energy and other band edges.", "The surface stress is rough: in our test on one face of a metal, it went from 0.8 to 1.9 N/m with the mesh and the thickness.", "The cut breaks 25.2 Ho–B (2.66 to 2.81 Å), 18.0 W–B (2.36 to 2.39 Å), 9.0 Ho–W (3.08 to 3.11 Å), 7.2 B–B (1.76 to 1.87 Å) and 0.9 W–W (2.50 Å) bonds per nm², besides 3.6 Ho–Ho (3.61 Å) contacts, for the two new faces together.", "The band edges leave out the 4f levels of Ho, which may really lie in the gap and set the ionisation energy or the affinity.", "The slab is bare and stoichiometric. A learned potential (PET-OMat) chose its cut and starting positions, from which r²SCAN relaxed it, with its middle held. A reconstruction may have been missed.", "The values leave out spin–orbit coupling.", "The remaining notes are on the crystal's structure and ground state.", "Ho is calculated as trivalent, with its 4f electrons held in the core, so their moment and levels are left out. Its PAW file is pslibrary's, regenerated with an added f projector that was set by agreement with VASP.", "In an intermetallic compound, boride, carbide or silicide of a transition metal, the gap in r²SCAN can be too wide as well as too narrow.", "The ground state's values with spin–orbit coupling are our DFT code's without it, plus the changes that VASP finds in r²SCAN, since our DFT code can't add it with our PAW files that hold 4f electrons in the core."], "caution": "Some of these results are doubtful; see the notes after them.", "structure": {"cell": {"a": 6.009, "b": 11.61, "c": 3.608}, "sites": [["Ho", "4g", 0.1275, 0.1493, 0], ["W", "4g", 0.1303, 0.4159, 0], ["B", "4h", 0.0236, 0.6935, 0.5], ["B", "4h", 0.114, 0.5475, 0.5], ["B", "4h", 0.1335, 0.9681, 0.5], ["B", "4h", 0.213, 0.8136, 0.5]], "relaxed_in": "r²SCAN", "starting_structure": "a calculated one from the Materials Project", "slab": {"atoms": 192, "thickness_A": 18.1, "surface_cell": {"a": 9.39, "b": 12.16, "gamma": 76.8}}}, "values": {"surface_energy_J_per_m2": 2.53, "ionisation_energy_eV": 4.34, "electron_affinity_eV": 4.07, "work_function_eV": 4.12, "gap_at_face_eV": 0.0, "tensile_surface_stress_averaged_over_directions_N_per_m": 2.2, "outer_atoms_move_out_from_slab_middle_A": {"Ho": 0.0, "B": {"least": -0.27, "greatest": 0.02}, "W": -0.17}}, "ground_state": {"method": "r²SCAN", "program": "our DFT code", "energy_above_hull_meV_per_atom": 0, "magnetic_order_without_4f_moments": "none"}, "notes_on_the_results": {"notes": ["The face has states of its own at the Fermi level. Moments or a larger reconstruction could open a gap and lower the energy.", "A calculation of the band edges in HSE06 failed."]}, "run_times": {"this_property": ["The learned potential PET-OMat, first guess at the structure, which DFT may not use (24 atoms): 11 s on 4 vCPUs (AMD EPYC).", "The learned potential PET-OMat, screening and relaxations of candidate slabs, 3 runs (at most 128 atoms): from 48 s (1 face) to 4.1 min (14 faces) on 16 vCPUs, summing to 6.4 min.", "Our DFT code, r²SCAN relaxation in a fixed cell, 9 runs (cell with vacuum): from 12 s (24 atoms, 28 k-points, 7 steps) to 4.9 min (192 atoms, 12 k-points, 8 steps) on 16 vCPUs, summing to 17 min.", "Our DFT code, r²SCAN single point, 11 runs: from 20 s (48 atoms, 12 k-points, cell with vacuum) to 6.1 min (192 atoms, 30 k-points, cell with vacuum) on 16 vCPUs, summing to 20 min.", "Our DFT code, r²SCAN single point (24 atoms, 24 k-points, cell with vacuum): 22 s on 4 vCPUs (Intel Xeon).", "Our DFT code, HSE06 single point with band energies, 3 runs (24 atoms, 64 k-points): from 4.2 min (bands at 6 k-points) to 6.6 min (bands at 8 k-points) on 16 vCPUs (AMD EPYC), summing to 17 min.", "Our DFT code, r²SCAN single point with band energies, 2 runs (24 atoms, bands at 1 k-point): 10 s (72 k-points) and 14 s (64 k-points) on 4 vCPUs (Intel Xeon).", "Our DFT code, HSE06 single point, unfinished (120 atoms, 6 k-points, cell with vacuum): 5.0 h on 32 vCPUs (Intel Xeon).", "Our DFT code, HSE06 single point, 2 runs (cell with vacuum): 3.3 min (24 atoms, 24 k-points) and 22 min (48 atoms, 12 k-points) on 16 vCPUs (Intel Xeon).", "Together these used 183 vCPU-hours.", "These runs were for 3 cuts of its faces together."]}}